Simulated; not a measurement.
{"formula": "Ba2InZrSe5", "space_group": "Cmc2_1", "property": "Bader charges", "method": {"name": "r²SCAN+rVV10, with Bader's analysis of the density", "program": "our DFT code", "known_error": "In our tests on over 100 crystals, our DFT code's and VASP's mean charges of an element differed by 0.01 e in the median, and by about 0.3 e at most, in perchlorates, where our DFT code's match a calculation with all the electrons."}, "notes": ["Sites are numbered by element in the order of the structure's list, and are given only where an element's atoms differ by 0.05 e or more.", "A Bader charge is not an oxidation state: in a salt it's usually smaller, and in an alloy it also counts how the atoms share the space.", "Our own script averages the atoms' charges, and gives any maximum of the density on a bond between two like atoms of a non-metal or metalloid to those atoms.", "Electrons between the atoms, as in an electride, count as an atom's unless the density has a maximum there.", "The remaining notes are on the crystal's structure and ground state.", "r²SCAN+rVV10 can give a metal moments that are too large, or that the real one lacks, and can choose the wrong order."], "values": {"mean_charges_e": {"Ba": 1.44, "In": 1.07, "Zr": 1.81, "Se": -1.15}, "charges_of_unlike_sites_e": {"Se1": -0.92, "Se2": -1.27, "Se3": -1.24, "Se4": -1.27, "Se5": -1.07}, "mean_basin_volumes_Å3": {"Ba": 26.7, "In": 20.1, "Zr": 16.0, "Se": 33.9}}, "structure": {"cell": {"a": 4.243, "b": 18.509, "c": 13.175}, "sites": [["Ba", "4a", 0, 0.1178, 0], ["Ba", "4a", 0, 0.1388, 0.3823], ["In", "4a", 0, 0.4507, 0.2464], ["Zr", "4a", 0, 0.2133, 0.6711], ["Se", "4a", 0, 0.0541, 0.6324], ["Se", "4a", 0, 0.2898, 0.039], ["Se", "4a", 0, 0.3121, 0.3142], ["Se", "4a", 0, 0.3536, 0.6861], ["Se", "4a", 0, 0.4929, 0.9206]], "relaxed_in": "r²SCAN+rVV10", "starting_structure": "a calculated one from the Alexandria database"}, "ground_state": {"method": "r²SCAN+rVV10", "program": "our DFT code", "energy_above_hull_meV_per_atom": 77, "magnetic_order": "antiferromagnetic"}, "run_times": {"this_property": ["Our DFT code, r²SCAN+rVV10 single point with Bader charges (36 atoms, 84 k-points, spin-polarised): 8.3 min on 16 vCPUs (AMD EPYC)."]}}